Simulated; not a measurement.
{"film": "amorphous In–Zn oxide (In:Zn = 2:1)", "defect": "one H in an oxygen vacancy", "series": "Single H atoms in oxygen vacancies in amorphous In–Zn oxide (In:Zn = 2:1), from site to site", "method": "Plane-wave PAW DFT in our DFT code, at the one k-point (¼, ¼, ¼) and at the film's own fixed lattice. r²SCAN found the structures, with the middle of a smooth cutoff at 330 eV in the searches and then at 540 eV. HSE06, DD-PBE0 and HISS are single points at those structures, at 510 eV. DD-PBE0 has 1/ε∞ = 0.246 of exact exchange, by the film's calculated ε∞, and HISS is a double range-separated hybrid. An even number of electrons was relaxed without spin, and then tested for a lower magnetic state in r²SCAN, but in the hybrids only at saddles with a narrow gap. \"HSE06, relaxed\" is no single point, but has each structure converged again in HSE06. At each charge DFT relaxed starting structures about the site, and for a full shell that stayed there a learned potential proposed more. The lowest form at the site was taken, which needn't be the lowest in the cell. Where hops were searched, it then settled, step by step, into any lower minimum that it reaches with its electrons kept, either over less than 0.2 eV or, if that minimum is no hop away, by a way no higher than its lowest hop. Values are for the settled form unless they say otherwise. Only forms with the H on metal were searched, and a hydroxyl beside trapped electrons may lie lower. Further electrons count as the defect's if a metal within 4.2 Å of the H has a good share of them, so their trap may be a new bond beside it. Some starts at −1 moved metals or an O by 1 to 3 Å to make room for one, and how fast such a form arises is unknown. The learned potential followed up only the first round of those starts, and only where that gave a new or lower form. A formation energy has the Fermi level at the conduction edge, counts O from ½O₂ and H from ½H₂ at rest, and has Kumagai and Oba's correction for a charge's images. A level (q/q′) is the Fermi level at which those charges tie. Levels are counted from the same method's conduction edge in the perfect cell, with its atoms at rest, so a negative one is in the gap and a positive one in the band. That edge is at Γ, from a 2×2×2 mesh. Electrons that spread over more than a quarter of the atoms are the band's, and give no value. Atoms' shares and charges, lengths and harmonic wavenumbers are r²SCAN's. A free energy adds the ideal gas and three modes for each atom that comes or goes, and no other change in the film's vibrations or edges. To see whether the glass itself had relaxed, each full shell's form was undone, with any missing O put back in the best of up to 25 holes. A form one hop away wasn't, and may include such a gain. It's the end of one of the lowest few hops, and others may end lower. In, Ga and Zn count as bonded to O within 2.65, 2.35 and 2.5 Å, and to H within 2.45, 2.2 and 2.25. A bond to O is broken or made if it passes that by 0.15 Å on both sides. Coordinates are in Å from the O, the vacant site, the H or the middle of two H.", "film's_making": "The film is modelled by 8 cubic, periodic and stoichiometric cells of 168 atoms, with no surface and no hydrogen of their own. A learned potential cooled each from a melt, at 30 K/ps from 1,900 to 700 K, at no pressure. Most compositions were cooled more slowly, but those like this one then tend to crystallise. r²SCAN relaxed the cells to zero pressure, though a cube keeps a shear stress of about 1 GPa, and aged them: it put a vacancy (neutral, and +2) or a proton at each O, or a hydride beside each metal atom, relaxed, undid that and relaxed again, and kept any form that was over 0.04 eV lower with no O–O or metal–metal bond. A wider search can still find lower ones. A sputtered or ALD film isn't made so, and its structure may differ.", "known_errors": "At 34 sites r²SCAN's search was repeated with twice the effort and another seed. Of their 60 forms, 49 kept their energy within 0.05 eV. Seven came out lower, by up to 0.4 eV (about 30% of r²SCAN's gap), and four higher, by up to 0.75. Forms in five compositions were relaxed again in cells eight times as large, in r²SCAN at the lower cutoff and with no new search. Some bare vacancies then gave their electrons to the band, and fell by 0.4 to 1.5 eV (30% of r²SCAN's gap or more), so the small cell can hold forms that a film wouldn't. They were all three neutral ones whose filled level lay within 0.3 eV of the conduction edge, three of 13 from there to 0.7, and seven of nine at +1 within 0.6, but none of 13 deeper forms. With electrons kept at the defect, 39 levels moved by 0.05 eV (root mean square; 4% of that gap), and 81 formation energies by 0.06, but 20 others, in which more than five atoms move over 0.5 Å, by 0.18 (15%). At the same structures, 16 r²SCAN levels differed in VASP by 0.04 eV, and 40 formation energies by 0.07 (root mean squares; 3 and 5% of the gap). From each method's conduction edge, 29 levels lay on average 0.57 eV higher in r²SCAN than in the RPA with G₀W₀'s edge, and 0.40 higher in HSE06 (19 and 14% of G₀W₀'s gap). DD-PBE0's and HISS's differed from the RPA's by 2 and 5% of it (root mean squares), though their gaps are 17% wider. Those tests were made before starts that rearrange the film were added at −1. With about twice the starts, that form's energy then stayed within 0.05 eV at 11 of 16 sites, fell at two, by up to 0.7 eV (about half of r²SCAN's gap), and rose at three, by up to 0.5. In cells eight times as large, 20 forms with two electrons trapped beside one H were relaxed again too. Five of the nine whose filled level lay over r²SCAN's conduction edge or within 0.3 eV of it gave them to the band, but none of 11 deeper ones. With their electrons kept, their levels moved by 0.05 eV (root mean square; 3% of r²SCAN's gap). ", "lab_check": "We found no measured thermodynamic level or formation energy of this defect in an amorphous film, so those and their trends with composition are unchecked. In crystalline ZnO, r²SCAN makes H on an O site a shallow donor, as is observed. Five of hydrogen's harmonic wavenumbers in crystalline ZnO and In₂O₃ were 5.3% from measured ones in r²SCAN (root mean square, with the stretches' anharmonicity taken out), which just misses our bar of 5%. This defect's two were 8% low and 5% high. HSE06's gap of amorphous InGaZnO₄ is 21% under measured ones, and DD-PBE0's and HISS's are 8 to 9% over.", "cell": {"atoms": "In48 Zn24 O96", "side_Å": 12.98, "film's_density_g/cm³": 6.48}, "site": "cell 5, site 141 (In2Zn2), an O that was chosen at random, apart from its cell's others", "that_O_in_the_perfect_film": {"its_metals_(and_how_many_O_each_has)": "Zn at 1.89 Å (4 O), Zn at 1.98 Å (4 O), In at 2.15 Å (5 O), In at 2.18 Å (5 O)", "Bader_charge_e": -1.27, "electron's_potential_energy_over_the_mean_at_O_eV": -0.26, "atoms_within_3.5_Å_xyz": "O 0.00 0.00 0.00; Zn -1.13 0.56 -1.41; Zn 1.41 -1.13 -0.82; In -1.15 -1.28 1.29; In 0.82 1.24 1.60; O 1.68 -2.02 0.95; O 0.05 -0.40 2.77; O -1.78 -1.30 -1.82; O -1.81 2.21 -0.43; O 2.72 0.59 1.06; O 2.65 -0.05 -1.83; O -3.11 -0.68 0.75; O 0.79 3.17 0.89; O -1.01 -3.23 0.40; O 0.87 -2.95 -1.66"}, "cell's_gap_eV": {"r²SCAN": 0.92, "HSE06": 1.98, "DD-PBE0": 2.63, "HISS": 2.87, "HSE06, relaxed": 2.05}, "calculated_static_permittivity_in_the_correction": 14.2, "charges": [{"charge": "+1", "starting_structures": "28", "hydrogen_is": "H on metal", "hydrogen": [{"nearest_O_Å": 2.596, "its_metals": "Zn at 1.62 Å (3 O), Zn at 1.72 Å (3 O)", "Bader_charge_e": -0.43}], "from_the_chosen_site_Å": 0.54, "film's_change": {"furthest_move": "In by 0.88 Å", "move_over_0.5_Å": "3 In and 2 O", "bonds_broken": "4 In–O and 1 Zn–O", "bonds_made": "4 In–O"}, "atoms_within_3.5_Å_xyz": "H 0.00 0.00 0.00; Zn -1.25 0.38 -0.96; Zn 1.03 -1.23 -0.63; O 1.12 -1.99 1.24; In -1.13 -1.48 1.81; O -1.93 1.99 0.09; O 2.43 -0.12 -1.37; O -1.97 -1.43 -1.38; O 0.73 2.81 1.27; O -0.05 -0.31 3.15; In 1.29 1.32 2.59; O 2.79 0.25 1.51; O -3.00 -0.78 1.14; O 0.59 -3.07 -1.27; O -1.96 1.39 -2.45", "H's_wavenumbers_cm⁻¹": [1628, 1048, 476], "formation_energy_eV": {"r²SCAN": 2.56, "HSE06": 2.61, "DD-PBE0": 2.9, "HISS": 3.21, "HSE06, relaxed": 2.63}, "of_which_the_images'_correction_in_r²SCAN_eV": 0.09, "a_lower_form_one_hop_away": {"hop": "from H on metal to a hydroxyl", "barrier_in_r²SCAN_eV": 0.94, "formation_energy_eV": {"r²SCAN": 2.35, "HSE06": 2.5, "DD-PBE0": 2.81, "HISS": 3.45, "HSE06, relaxed": 2.51}}, "to_add_for_a_free_energy_eV": {"for its H, against 0.05 bar of H₂": {"100 °C": 0.31}, "note": "Those two gases can't be in equilibrium together. In H₂, water sets a far lower potential for O, which wasn't calculated."}}, {"charge": "0", "starting_structures": "9, of which 6 gave electrons to the conduction band", "hydrogen_is": "H on metal", "hydrogen": [{"nearest_O_Å": 2.541, "its_metals": "Zn at 1.61 Å (3 O), Zn at 1.66 Å (3 O)", "Bader_charge_e": -0.43}], "trapped_electrons": {"of_the_highest_filled_level": "In with 3 O has 27% (and gains 0.58 e), Zn with 4 O has 8% (and gains 0.09 e)", "closest_of_those_metals": "In–Zn at 3.13 Å, against 4.74 in the perfect film"}, "from_the_chosen_site_Å": 0.93, "film's_change": {"furthest_move": "In by 1.65 Å", "move_over_0.5_Å": "6 In, 10 O and 1 Zn", "bonds_broken": "7 In–O and 1 Zn–O", "bonds_made": "6 In–O and 1 Zn–O"}, "trapped_electrons'_Kohn–Sham_level_eV": {"r²SCAN": 0.0, "HSE06": -0.5, "DD-PBE0": -1.12, "HISS": -1.05, "HSE06, relaxed": -0.52}, "formation_energy_eV": {"r²SCAN": 6.39, "HSE06": 6.32, "DD-PBE0": 6.33, "HISS": 6.74, "HSE06, relaxed": 6.24}}, {"charge": "−1", "starting_structures": "119, of which 90 gave electrons to the conduction band, 4 went to another place or bonding and 1 trapped their charge elsewhere in the film", "hydrogen_is": "H on metal", "hydrogen": [{"nearest_O_Å": 2.671, "its_metals": "Zn at 1.63 Å (4 O)", "Bader_charge_e": -0.46}], "trapped_electrons": {"of_the_highest_filled_level": "Zn with 3 O has 12% (and gains 0.44 e), Zn with 3 O has 10% (and gains 0.30 e), In with 5 O has 9% (and gains 0.31 e)", "closest_of_those_metals": "Zn–Zn at 2.57 Å, against 3.10 in the perfect film"}, "from_the_chosen_site_Å": 2.92, "film's_change": {"furthest_move": "O by 1.04 Å", "move_over_0.5_Å": "1 O and 1 In", "bonds_broken": "1 In–O", "bonds_made": "2 In–O"}, "atoms_within_3.5_Å_xyz": "H 0.00 0.00 0.00; Zn 1.02 1.18 -0.47; Zn -1.64 -1.72 0.42; In -2.33 1.12 -0.41; O -0.79 2.19 -1.32; O -2.48 -0.16 1.37; O 2.26 0.09 -1.81; O -2.52 -0.86 -1.19; O 0.06 0.92 2.79; O 2.65 1.08 0.94; O 1.87 -2.39 -0.10; In 2.92 -0.95 1.04; O -0.42 -2.16 -2.50; Zn 0.35 -3.32 0.68; In 1.66 -1.96 -2.28", "H's_wavenumbers_cm⁻¹": [1433, 654, 584], "trapped_electrons'_Kohn–Sham_level_eV": {"r²SCAN": 0.23, "HSE06": -0.21, "DD-PBE0": -0.82, "HISS": -0.61, "HSE06, relaxed": -0.39}, "formation_energy_eV": {"r²SCAN": 5.23, "HSE06": 5.07, "DD-PBE0": 4.79, "HISS": 5.3, "HSE06, relaxed": 5.01}, "of_which_the_images'_correction_in_r²SCAN_eV": 0.09, "to_add_for_a_free_energy_eV": {"for its H, against 0.05 bar of H₂": {"100 °C": 0.28}, "note": "Those two gases can't be in equilibrium together. In H₂, water sets a far lower potential for O, which wasn't calculated."}}], "level_(+1/−1)_from_the_conduction_edge_eV": {"r²SCAN": 1.34, "HSE06": 1.23, "DD-PBE0": 0.94, "HISS": 1.04, "HSE06, relaxed": 1.19}, "that_level_with_the_lower_forms_one_hop_away_eV": {"r²SCAN": 1.44, "HSE06": 1.28, "DD-PBE0": 0.99, "HISS": 0.92, "HSE06, relaxed": 1.25}, "stable_charge_at_the_conduction_edge,_before_any_hop": {"r²SCAN": "+1", "HSE06": "+1", "DD-PBE0": "+1", "HISS": "+1", "HSE06, relaxed": "+1"}, "those_methods_agree_on_it": true, "formation_energy_of_this_site's_vacancy_with_no_H,_before_any_settling_elsewhere,_by_charge_eV": {"+2": {"r²SCAN": 1.76, "HSE06": 2.12, "DD-PBE0": 2.69, "HISS": 3.3, "HSE06, relaxed": 2.21}}, "energy_of_filling_it_from_H₂,_for_each_H,_with_electrons_at_the_conduction_edge_eV": {"from charge +2 to +1": {"r²SCAN": 0.79, "HSE06": 0.5, "DD-PBE0": 0.21, "HISS": -0.09, "HSE06, relaxed": 0.41}}, "notes": ["At charge +1, the film doesn't go back once the defect is undone, but in r²SCAN stays 0.07 eV over where it began.", "At charge 0, in r²SCAN, HSE06 and relaxed HSE06, the highest filled level lies over the conduction edge or within 0.6 eV of it, so in a larger cell the band may take its electrons.", "At charge 0, the form given is a separate and much higher structure, and not the lowest charge's form with one electron fewer, so no level is taken from it.", "At charge −1, in r²SCAN and HSE06, the highest filled level lies over the conduction edge or within 0.3 eV of it, so in a larger cell the band may take its electrons.", "At charge −1, a start in which the vacancy or its H went to another place or bonding lay 0.4 eV lower in the search."], "note_on_the_runs": "A run of rough relaxations has up to four, with the time of all and the steps of the longest.", "run_times": ["rough r²SCAN relaxations of a search, in our DFT code, 59 runs (168 atoms): 60 to 2,403 s each on 4 vCPUs (AMD EPYC, AMD EPYC 9755, Intel Xeon).", "relaxations with a learned potential, and not DFT, 2 runs (168 atoms): 7 to 8 s each on one shared H100.", "rough r²SCAN relaxations of a search, in our DFT code, 7 runs (168 atoms): 60 to 602 s each on 8 vCPUs (AMD EPYC).", "r²SCAN relaxation and single point, in our DFT code, 7 runs (168 atoms): 158 to 490 s each on 8 vCPUs (AMD EPYC, AMD EPYC 9755).", "single points in HSE06, DD-PBE0, HISS, with the search for lower states, in our DFT code, 3 runs (168 atoms): 43 to 138 s each on one H100.", "HSE06 relaxation and single point, in our DFT code, 3 runs (168 atoms): 24 to 59 s each on one H100.", "single points in HSE06, DD-PBE0, HISS, with the search for lower states, in our DFT code, 2 runs (168 atoms): 37 to 40 s each on one H200.", "HSE06 relaxation and single point, in our DFT code, 2 runs (168 atoms): 24 to 25 s each on one H200.", "r²SCAN force constants by finite differences, in our DFT code, 3 runs (168 atoms): 153 to 288 s each on 8 vCPUs (AMD EPYC, AMD EPYC 9755).", "the molecule O₂ in each method, in our DFT code (2 atoms): 246 s on 8 vCPUs (AMD EPYC).", "the molecule H₂ in each method, in our DFT code (2 atoms): 141 s on 8 vCPUs (AMD EPYC).", "single points in r²SCAN, HSE06, DD-PBE0, HISS, with the search for lower states, in our DFT code (168 atoms): 121 s on one H200.", "single points in HSE06, with the search for lower states, in our DFT code (168 atoms): 36 s on one H200."]}